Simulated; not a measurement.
{"formula": "Ca4TiSn3Si4O20", "space_group": "P-1", "property": "band gap under pressure", "method": {"name": "r²SCAN, from cells of slightly less and more volume with the shape and atoms relaxed, at 0 K", "program": "dft", "known_error": "In our tests of r²SCAN on nine mostly stiff crystals without moments, the gap's dE/d ln V was on average 1.0 eV from the measured one and its dE/dP 7 meV per GPa, though a soft crystal's error per GPa can be many times that."}, "notes": ["The slopes leave out spin–orbit coupling, which can change them.", "The remaining notes are on the crystal's structure and ground state.", "In a wide-gap oxide of Ti, V, Nb, Ta, Mo or W, the gap in r²SCAN is typically 0 to 15% below the measured edge of absorption, by our tests."], "caution": "Some of these results are doubtful; see the notes after them.", "structure": {"cell": {"a": 6.658, "b": 7.944, "c": 7.902, "alpha": 67.85, "beta": 86.32, "gamma": 86.91}, "sites": [["Ca", "2i", 0.1036, 0.5569, 0.223], ["Ca", "2i", 0.373, 0.9601, 0.2853], ["Ti", "1a", 0, 0, 0], ["Sn", "1h", 0.5, 0.5, 0.5], ["Sn", "2i", 0.2491, 0.7506, 0.7521], ["Si", "2i", 0.1252, 0.1924, 0.5571], ["Si", "2i", 0.3745, 0.3048, 0.9438], ["O", "2i", 0.03, 0.2343, 0.3591], ["O", "2i", 0.0423, 0.8577, 0.2705], ["O", "2i", 0.1196, 0.8013, 0.9593], ["O", "2i", 0.2071, 0.473, 0.9015], ["O", "2i", 0.2135, 0.3899, 0.5326], ["O", "2i", 0.2704, 0.1128, 0.9724], ["O", "2i", 0.2952, 0.0277, 0.5956], ["O", "2i", 0.3768, 0.7119, 0.5386], ["O", "2i", 0.4508, 0.6505, 0.2225], ["O", "2i", 0.472, 0.264, 0.14]], "relaxed_in": "r²SCAN", "starting_structure": "a calculated one from the Materials Project"}, "values": {"gap_slope_with_pressure_meV_per_GPa": null, "gap_slope_with_log_volume_eV": null, "least_direct_gap_slope_with_log_volume_eV": null, "hydrostatic_bulk_modulus_GPa": 120}, "ground_state": {"method": "r²SCAN", "program": "dft", "energy_above_hull_meV_per_atom": 1, "band_gap_eV": 3.77, "band_gap_with_spin_orbit_eV": 3.77, "magnetic_order": "none"}, "notes_on_the_results": {"notes": ["With 2% less and more volume (steps of 0.02 in ln V), and the shape and atoms relaxed, the pressure changes by +2.46 and −2.32 GPa, which is a bulk modulus of 120 GPa. Each 1% of volume changes a by 0.54%, b by 0.14% and c by 0.34%, and the angles too.", "The r²SCAN gap changes by +58 meV when squeezed and by −84 meV when stretched. Those make no single slope. The squeezed side alone gives a dE/d ln V of −2.92 eV and the stretched side −4.22, and neither counts as a result.", "The least direct gap is given no slope, since the cell folds the bands of a smaller one."]}, "run_times": {"this_property": ["r²SCAN relaxation in a fixed cell, 11 runs (32 atoms, 120 k-points): from 35 s to 2.1 min (both of those: 4 steps) on 16 vCPUs, summing to 11 min.", "r²SCAN single point with band energies, 3 runs (32 atoms): from 19 s (36 k-points, bands at 78 k-points) to 25 s (24 k-points, bands at 78 k-points) on 16 vCPUs, summing to 63 s.", "Together these used 3.1 vCPU-hours."]}}